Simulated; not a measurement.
{"formula": "Na2CdPtO4", "space_group": "P2/m", "property": "band gap", "method": {"name": "HSE06, without phonons or spin–orbit coupling, but for the values that name the coupling", "program": "dft", "known_error": "We have no test on such crystals, and in our tests on nine compounds of Pd, Pt or Ir without moments, none an oxide, fluoride or chloride, HSE06 missed the measured gap by 0.3 eV on average, either way."}, "notes": ["The change that spin–orbit coupling makes to the gap is from HSE06 made self-consistent with it.", "Coordinates of k are in the reciprocal axes of the conventional cell."], "values": {"band_gap_eV": 2.23, "gap_type": "indirect", "valence_top_at": "zone-boundary point k = (0.5, 0, 0)", "conduction_bottom_at": "zone-boundary point k = (0.5, 0, −0.5)", "least_direct_gap_eV": 2.8, "least_direct_gap_at": "zone-boundary point k = (0.5, 0, −0.5)", "band_gap_with_spin_orbit_eV": 2.32, "least_direct_gap_with_spin_orbit_eV": 2.81}, "structure": {"cell": {"a": 5.622, "b": 3.185, "c": 5.725, "beta": 110.38}, "sites": [["Na", "1a", 0, 0, 0], ["Na", "1f", 0, 0.5, 0.5], ["Cd", "1e", 0.5, 0.5, 0], ["Pt", "1g", 0.5, 0, 0.5], ["O", "2m", 0.2862, 0, 0.728], ["O", "2n", 0.2948, 0.5, 0.2988]], "relaxed_in": "r²SCAN", "starting_structure": "a calculated one from the Alexandria database"}, "ground_state": {"method": "r²SCAN", "program": "dft", "energy_above_hull_meV_per_atom": 43, "band_gap_eV": 1.11, "band_gap_with_spin_orbit_eV": 1.19, "magnetic_order": "none"}, "run_times": {"this_property": ["HSE06 single point with band energies, 2 runs (8 atoms): 11 s (48 k-points, bands at 2 k-points) and 18 s (150 k-points, bands at 8 k-points) on 16 vCPUs (Intel Xeon).", "HSE06+SOC single point with band energies (8 atoms, 48 k-points, bands at 2 k-points): 43 s on 16 vCPUs (Intel Xeon).", "Together these used 19 vCPU-minutes."]}}